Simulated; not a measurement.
{"fragment": "MoO2(HBr)(NH2)", "formula": "MoH3NO2Br", "face": "β-Mo₂N(001)", "about": "Part of a network of reactions for the thermal atomic layer deposition of Mo2N on itself. The slab was cut from the crystal at rev-vdW-DF2's lattice (a = 4.244, c = 7.987 Å), and is 10.3 Å thick, with its lowest 67% of atoms held and Mo and N outermost. In rev-vdW-DF2 it had the lowest surface energy of 12 endings with the film's own formula, of 8 low-index faces that aren't polar, each in its smallest cell. In rev-vdW-DF2's tests of this slab with Cl, CO and an adatom, a finer k-mesh than the energies' moved an energy of adsorption by up to 0.03 eV (1.3%), a wider cell (where the site was the same) by 0.01 eV (0.4%), and more held layers by 0.01 eV (0.6%), where the percentages are of those energies' mean size. In rev-vdW-DF2 3.5% of the bulk crystal's phonon modes are imaginary, down to 125i cm⁻¹, so it may distort, though this slab didn't. By that functional's static energies this ending would take up more N wherever the film is stable, so a lone fragment here binds to a face that would probably be partly covered. Vibrations are taken on a rigid slab, so by the reduced mass the stretch of a bond to one of its N, other than H's, can be a quarter or more too low. The film is taken to be this form of the crystal, though it may grow in another, or be amorphous.", "method": "Plane-wave PAW DFT. rev-vdW-DF2 made the structures and vibrations, from starts that learned potentials proposed, and r²SCAN+rVV10, optB88-vdW and RPBE are single points on those structures. optB88-vdW is close kin to rev-vdW-DF2, so their agreement shows little, and RPBE has no dispersion, so it binds large fragments too weakly. A star marks what is adsorbed. Each fragment is alone in its cell on a clean face, where a film that grows is crowded and rough. Energies are electronic, with no zero-point energy unless they say so. The slab is Mo72N36, with its lowest 72 atoms held, in a cell of 1.08 nm² by 27.5 Å, with a dipole correction. Its k-mesh is 2×2 shifted for structures and 3×3 shifted for energies, which are extrapolated from a Gaussian smearing of 0.2 eV. Each energy had a search for lower electronic states. rev-vdW-DF2's also tested for a magnet, and the other methods have spin only where it found one. Free molecules and solids were relaxed in rev-vdW-DF2 too, in cells and meshes of their own, and each method has one cutoff for them and the slab. Atoms count as bonded within 1.22 times the sum of their covalent radii plus 0.1 Å, and hollows of different stacking aren't told apart. Wavenumbers are with the slab held still, so by the reduced mass the stretch of a bond to one of its atoms is too low, by up to about half where that atom is much the lighter.", "search": "The learned potential PET-MAD relaxed 112 starts, which were made by docking it at random sites. It then tried 96 changes to the lowest. Another learned potential relaxed 144 more starts. DFT relaxed 2 of the proposed structures.", "known_errors": ["Against 9 binding energies of H, O and small molecules on Ru, Rh and Ir, derived from measurements, the mean absolute error was 0.33 eV (29% of the mean size) in rev-vdW-DF2, 0.49 (43%) in r²SCAN+rVV10, 0.33 (29%) in optB88-vdW and 0.29 (25%) in RPBE. In rev-vdW-DF2, all of them were too strong. RPBE's error is mostly that of NH₃ and two alkanes, which it binds too weakly or not at all. In rev-vdW-DF2, 7 differences between them of over 0.2 eV (0.61 on average) were 25% off, and 100% had the right sign. So rev-vdW-DF2 missed our pass mark (0.2 eV and 25%, with differences under 50% off and 85% right in sign). Trends between faces are barely tested. No measured case had a halogen, a precursor or a large ligand, or was on Mo or a compound.", "In all 26 whole reactions that were checked against tabulated enthalpies (of metal halides, carbonyls and RuO₄), all four methods put the way from the gaseous precursor to the film too far uphill, by a mean 1.6 to 1.9 eV a molecule (47% to 57% of the mean size). Their spread doesn't show this error, and how it's shared among the steps is unknown.", "A random 75 early fragments were searched again, about three times as hard and from another seed. In rev-vdW-DF2 that found a state over 0.1 eV lower (3% of a mean formation energy) in 6 of them, by at most 0.8 eV. The larger ones among them had had about 50 to 65 starts on PET-MAD, where later ones have 112."], "first_starts_that_became_something_else_on_PET-MAD": {"MoO2(NH2)Br* + H*": 45, "MoO2(NH2)* + Br* + H*": 33, "MoO(NH2)(OH)* + Br*": 10, "MoO(NH2)(OH)Br*": 8, "others": 13}, "formation_energy_eV": {"reaction": "Mo(solid) + HBr(g) + NH3(g) + 2 H2O(g) → MoO2(HBr)(NH2)* + 2.5 H2(g)", "rev-vdW-DF2": -3.56, "r²SCAN+rVV10": -3.73, "optB88-vdW": -3.89, "RPBE": -1.9, "range": "1.99 eV, 61% of their mean size (0.33 eV without RPBE)", "signs": "agree"}, "in_rev-vdW-DF2": {"bonded": "Mo to 4 Mo; N to 1 Mo; O to 1 Mo (×2)", "bonds_to_the_slab_Å": {"Mo1–Mo(s)": [2.71, 2.79, 2.87, 2.96], "N4–Mo(s)": [2.16], "O7–Mo(s)": [2.0], "O8–Mo(s)": [2.0]}, "own_bonds_Å": {"Mo1–Br2": 2.8, "Br2–H3": 1.51, "Mo1–N4": 2.17, "N4–H5": 1.02, "N4–H6": 1.02, "Mo1–O7": 1.83, "Mo1–O8": 1.87}, "bader_charge_e": -1.14, "bader_charges_e": {"Mo1": 1.41, "Br2": -0.18, "H3": 0.05, "N4": -1.2, "H5": 0.36, "H6": 0.35, "O7": -0.94, "O8": -0.99}, "work_function_eV": {"clean": 4.15, "with_it": 3.85}, "d_band_centre_of_the_bonded_atoms_when_clean_eV": -0.3, "largest_move_of_a_slab_atom_Å": 0.15, "wavenumbers_cm-1": "46 52 77 117 130 205 216 235 260 312 369 403 417 466 498 587 662 695 726 745 1492 1814 3359 3444", "structure_Å": "Mo1 0.00 0.00 1.73; Br2 1.78 1.83 2.88; H3 1.58 1.52 4.35; N4 -1.38 1.66 1.99; H5 -2.27 1.39 2.44; H6 -1.07 2.54 2.40; O7 -1.39 -1.19 1.74; O8 1.45 -1.17 1.85; Mo(s) -1.47 -1.29 -0.25; Mo(s) 1.45 1.58 -0.30; Mo(s) -1.40 1.63 -0.17; Mo(s) 1.48 -1.27 -0.14"}, "doubts": ["Some of these results are doubtful; see the notes after them."], "notes_on_the_results": {"doubts": ["In DFT 1 of its 2 starts didn't stay whole, and the lowest of those became MoO(NH2)(OH)Br*, so this minimum may be a high and short-lived one, whose energy is no guide to how strongly the face binds it."]}, "run_times": ["a search for a fragment's poses with the learned potential PET-MAD (116 atoms): 2,240 s on 16 vCPUs (AMD EPYC).", "relaxations with a learned potential, and not DFT (116 atoms): 28 s on one shared H100.", "rev-vdW-DF2 relaxation of a slab, 3 runs (108 to 116 atoms): 56 to 1,066 s each on 16 vCPUs (AMD EPYC, Intel Xeon).", "rev-vdW-DF2 single point on a slab, with a search for lower electronic states, 3 runs (108 to 116 atoms): 31 to 1,487 s each on 16 vCPUs (AMD EPYC, Intel Xeon).", "r²SCAN+rVV10 single point on a slab, with a search for lower electronic states, 2 runs (108 to 116 atoms): 227 to 767 s each on 16 vCPUs (AMD EPYC, Intel Xeon).", "optB88-vdW single point on a slab, with a search for lower electronic states, 2 runs (108 to 116 atoms): 95 to 101 s each on 16 vCPUs (Intel Xeon).", "RPBE single point on a slab, with a search for lower electronic states, 2 runs (108 to 116 atoms): 82 to 122 s each on 16 vCPUs (Intel Xeon).", "rev-vdW-DF2 force constants of an adsorbate by finite differences in the DFT code, 2 runs (116 atoms): 626 to 964 s each on 16 vCPUs (AMD EPYC, Intel Xeon)."]}